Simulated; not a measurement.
{"formula": "ScRhAu2", "space_group": "P4/mmm", "property": "surface energy and work function", "of": {"face": "(1 1 1)", "termination": "ScRhAu2, with ScRhAu2 at 2.33 Å beneath it as cut"}, "method": {"name": "r²SCAN on a slab", "program": "dft", "known_error": "In our r²SCAN tests, work functions were 0.2 eV too low on average and up to 0.7 (37 faces of 16 crystals), and five elements' mean surface energies within 21% of measurement; compounds' are untested."}, "notes": ["The surface stress is rough: in our test on one face of a metal, it went from 0.8 to 1.9 N/m with the mesh and the thickness.", "The cut breaks 14.1 Rh–Au (2.89 Å), 14.1 Sc–Au (2.89 Å), 7.1 Au–Au (2.80 Å) and 7.1 Sc–Rh (2.80 Å) bonds per nm², for the two new faces together.", "The slab is bare and stoichiometric. A learned potential (PET-OMat) chose its cut and starting positions, from which r²SCAN relaxed it. A reconstruction may have been missed, and no other thickness was tried.", "The values leave out spin–orbit coupling."], "structure": {"cell": {"a": 3.958, "c": 4.225}, "sites": [["Sc", "1a", 0, 0, 0], ["Rh", "1c", 0.5, 0.5, 0], ["Au", "2e", 0, 0.5, 0.5]], "relaxed_in": "r²SCAN", "starting_structure": "a calculated one from the Open Quantum Materials Database", "slab": {"atoms": 28, "thickness_A": 16.3, "surface_cell": {"a": 5.6, "b": 5.79, "gamma": 61.1}}}, "values": {"surface_energy_J_per_m2": 1.4, "work_function_eV": 4.74, "tensile_surface_stress_averaged_over_directions_N_per_m": 2.6, "outer_atoms_move_out_from_slab_middle_A": {"Sc": -0.07, "Rh": -0.11, "Au": 0.08}}, "ground_state": {"method": "r²SCAN", "program": "dft", "energy_above_hull_meV_per_atom": 0, "magnetic_order": "none"}, "run_times": {"this_property": ["The learned potential PET-OMat, first guess at the structure, which DFT may not use (4 atoms): 12 s on 4 vCPUs (AMD EPYC).", "The learned potential PET-OMat, screening and relaxations of candidate slabs, 3 runs (at most 112 atoms): from 24 s (1 face) to 2.4 min (13 faces) on 16 vCPUs, summing to 3.3 min.", "r²SCAN relaxation in a fixed cell, 5 runs (cell with vacuum): from 20 s (16 atoms, 100 k-points, 4 steps) to 1.8 min (32 atoms, 49 k-points, 4 steps) on 16 vCPUs, summing to 4.2 min.", "r²SCAN single point, 5 runs: from 8 s (8 atoms, 1,700 k-points) to 74 s (32 atoms, 100 k-points, cell with vacuum) on 16 vCPUs, summing to 3.6 min.", "r²SCAN single point, 5 runs: from 25 s (4 atoms, 3,136 k-points) to 2.0 min (16 atoms, 196 k-points, cell with vacuum) on 4 vCPUs (Intel Xeon), summing to 5.1 min.", "Together these used 3.3 vCPU-hours.", "These runs were for 5 cuts of its faces together."]}}